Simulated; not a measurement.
{"formula": "MgNi2Al2", "space_group": "P4/mbm", "property": "plasma frequency and Fermi velocity", "method": {"name": "r²SCAN", "program": "The DFT code and BoltzTraP2 26.3.1", "known_error": "In our tests on 28 metals, its plasma frequencies missed the measured ones by 13% in the median and were mostly too high, most of all in the magnets Fe and FeSn, at 1.7 and 2.6 times the measured."}, "notes": ["BoltzTraP2 interpolated the bands from 396 irreducible k-points. The sums over the Fermi surface are at 300 K, without spin–orbit coupling. The plasma frequency is Drude's, unscreened. All electrons are taken to have one mean free path λ, which isn't calculated. Correlations that make electrons heavier are left out."], "structure": {"cell": {"a": 6.932, "c": 2.802}, "sites": [["Mg", "2a", 0, 0, 0], ["Ni", "4g", 0.1443, 0.6443, 0], ["Al", "4h", 0.3516, 0.8516, 0.5]], "relaxed_in": "r²SCAN", "starting_structure": "a calculated one from the Alexandria database"}, "values": {"plasma_frequency_eV": 4.91, "rms_fermi_velocity_1e5_m_per_s": 6.26, "resistivity_times_mean_free_path_1e-16_ohm_m2": 13.7, "lowest_plasma_frequency_eV": 4.87, "highest_plasma_frequency_eV": 4.99, "resistivity_times_mean_free_path_along_best_axis_1e-16_ohm_m2": 11.6, "resistivity_times_mean_free_path_along_worst_axis_1e-16_ohm_m2": 15.0}, "ground_state": {"method": "r²SCAN", "program": "dft", "energy_above_hull_meV_per_atom": 81, "magnetic_order": "none"}, "notes_on_the_results": {"notes": ["The plasma frequency is 4.87 eV in the ab plane and 4.99 along c, with a root mean square of 4.91. On their own k-mesh, these sums have 0.32 states per eV and atom at the Fermi level.", "The resistivity times λ is 15.0 × 10⁻¹⁶ Ω m² in the ab plane and 11.6 along c, with a harmonic mean of 13.7."]}, "run_times": {"this_property": ["r²SCAN single point with band energies (10 atoms, 350 k-points, bands at 72 k-points): 13 s on 4 vCPUs (AMD EPYC).", "r²SCAN single point with band energies, 4 runs (10 atoms, 350 k-points): from 5 s (bands at 396 k-points) to 11 s (bands at 320 k-points) on 16 vCPUs (AMD EPYC), summing to 31 s.", "BoltzTraP2, band interpolation and Boltzmann transport, 3 runs (10 atoms, 6 bands): from 6 s (72 irreducible k-points) to 10 s (396 irreducible k-points) on 4 vCPUs (AMD EPYC), summing to 23 s.", "Together these used 11 vCPU-minutes."]}}